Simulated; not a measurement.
{"formula": "Sr2IrZn3Ge4", "space_group": "P-4m2", "property": "optical response and colour of a metal", "method": {"name": "r²SCAN", "program": "dft", "known_error": "In our tests on 21 metals, its reflectance near 633 nm missed the measured one by 4 percentage points in the median, but by 19 to 28 in copper, TiN and AuAl₂, and in an earlier test by 38 in VN."}, "notes": ["The spectrum is that of independent particles, without local fields or spin–orbit coupling. The free electrons' damping isn't calculated, but taken as 0.1 eV. The transitions between bands are smeared by 0.1 eV, and their lifetimes, which would smooth peaks and dips, are left out.", "A reflectance is a flat surface's at normal incidence, and the colour is that of its mirror reflection in daylight. They and ε are means over polarisations. The film is free-standing and has that mean ε, and the sunlight is AM1.5G. The sphere is far smaller than the wavelength, and a value for a range is a mean over photon energy. The dip is the lowest clear local minimum from 390 to 750 nm, and its place is only rough.", "The lowest plasmon is taken as the first energy at which ε₁ rises through zero with an ε₂ under 2, or under 5 if that zero is sharp. The strongest peak of energy loss can lie far higher. Over 8 eV ε₁ often grazes zero, so the plasmon can be many eV wide, and another zero could have counted. Its energy hasn't been tested against measurement."], "structure": {"cell": {"a": 4.352, "c": 10.449}, "sites": [["Sr", "2g", 0, 0.5, 0.2485], ["Ir", "1a", 0, 0, 0], ["Zn", "1b", 0.5, 0.5, 0], ["Zn", "2g", 0, 0.5, 0.633], ["Ge", "1c", 0.5, 0.5, 0.5], ["Ge", "1d", 0, 0, 0.5], ["Ge", "2g", 0, 0.5, 0.876]], "relaxed_in": "r²SCAN", "starting_structure": "a calculated one from the Alexandria database"}, "values": {"unscreened_plasma_energy_of_free_electrons_eV": 5.14, "least_unscreened_plasma_energy_over_polarisations_eV": 3.33, "polarisation_of_plasmon_and_onset": "across c", "lowest_plasmon_eV": 14.17, "interband_onset_eV": null, "reflectance_percent": {"450 nm": 55, "550 nm": 45, "633 nm": 54, "650 nm": 57}, "permittivity_at_633_nm": {"ε1": -3.5, "ε2": 8.7}, "dip_in_reflectance": {"wavelength_nm": 550, "reflectance_percent": 45}, "interband_ε2": {"0.5 eV": 77, "0.75 eV": 37, "1 eV": 37, "1.25 eV": 21, "1.5 eV": 14, "2 eV": 8.4, "3 eV": 9.6, "5 eV": 8.5}, "plasmonic_quality_−ε1/ε2_at_633_nm": 0.41, "colour_CIELAB": {"L*": 74, "a*": 6, "b*": -6, "C*": 9}, "sunlight_absorbed_by_an_opaque_piece_percent": 37, "daylight_through_a_10_nm_film_percent": 37, "width_of_hyperbolic_range_eV": 0.0, "absorption_of_a_small_sphere_in_water_um2_per_um3": {"400 to 700 nm": 20, "700 to 1350 nm": 5.7}, "mean_interband_ε2_from_800_to_2500_nm": 33}, "ground_state": {"method": "r²SCAN", "program": "dft", "energy_above_hull_meV_per_atom": 94, "magnetic_order": "none"}, "notes_on_the_results": {"notes": ["The free electrons' plasma energy is 5.14 eV (5.8 across c and 3.3 along c). The plasmon is given for light polarised across c, where the crystal conducts best. With the transitions between bands, the lowest plasmon lies at 14.17 eV, where that polarisation's ε₁ rises through zero and ε₂, with the free electrons' part, is 0.53.", "Up to 8 eV, the mean ε₂ of the transitions between bands has a local peak of 15 at 2.6 eV. For light polarised across c, the ε₂ of the transitions between bands is already over 1 at 0.3 eV, the lowest energy that is looked at, so no onset is given. A clear window, in which it stays under 1 just above the plasmon, is looked for only where the plasmon lies under 5 eV.", "At 633 nm, by axis, ε is −7.9 + 8.8i across c and 5.1 + 8.4i along c. Depending on the polarisation, it reflects 64% across c and 33% along c, a contrast of 31 points.", "Between 0.5 and 5 eV, a small sphere of it in water absorbs with its most prominent peak at 2.08 eV, where its cross-section for each volume is 19 μm² per μm³ and ε is −4.5 + 9.2i for the polarisation that absorbs most. By 5 eV that cross-section has risen further, to 63. The sphere's plasmon needs ε₁ near −3.5 and a small ε₂.", "From 1.60 eV to 4.79 eV, ε₁ is negative for one polarisation and positive for another. But to count as hyperbolic it has to be larger in size than ε₂ in both, and no such range is 0.05 eV wide. Within that stretch it comes nearest at 2.01 eV, where ε is −6.3 + 8.8i across c and 6.3 + 8.7i along c."]}, "run_times": {"this_property": ["r²SCAN single point with independent-particle optics (10 atoms, 294 k-points, 147-point k-mesh for the optics, 139 bands, k·p interpolation between the k-points): 78 s on 4 vCPUs (AMD EPYC)."]}}